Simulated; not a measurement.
{"material": "amorphous SiO₂/largely crystalline HfO₂ with an oxide layer of 75% Tb and 25% Pr", "family": "dipole layers between amorphous silica and largely crystalline hafnia", "design": {"dopant": "Pr", "codopant": "Tb", "share": 75}, "added_cations_1e14_per_cm2": {"Pr": 1.81, "Tb": 5.44}, "method": "Learned potentials made this structure. NEP89 quenched the two films, and PET-MAD relaxed them, and then, with every mass set to 25 u, melted the middle of the stack at 5000 K, held it at 3200 K for 4.5 ps, cooled it to 1400 K in 9 ps and then to 100 K, and relaxed it. r²SCAN in our DFT code at 500 eV (PAW, Γ point, dipole correction) then relaxed it for up to 12 steps, towards 0.12 eV/Å. Atoms tagged 0 stayed where the potentials put them, and those tagged 2 moved as one body. The undoped stacks' and crystalline oxides' values were calculated beforehand in our DFT code, with the same PAW files. A threshold shift is the vacuum step of a blank, which is the same stack with a layer of HfO₂, less this stack's. The learned potential is poor for open 4f shells, so it melted La in place of Pr, and only the DFT relaxation tells the two apart. There Pr is trivalent, with its 4f electrons held in the core, so their levels are left out of the gap. The learned potential is poor for open 4f shells, so it melted Y in place of Tb, and only the DFT relaxation tells the two apart. There Tb is trivalent, with its 4f electrons held in the core, so their levels are left out of the gap.", "check_against_measurements": "This method missed its check: for six elements, differences between mean shifts were 0.32 V off, where 0.25 was allowed and predicting no change gives 0.44. That supports a large change's direction, and not its size. The other quantities are unchecked. No measured shift was compared for Pr. No measured shift was compared for Tb.", "limits": "There is no silicon channel, gate metal or fixed charge, and the layer was put at the interface by hand. The potentials have no explicit long-range electrostatics. PET-MAD's energies favour large dipoles more than r²SCAN's do, so it probably exaggerates differences between layers. The slab's free faces can set its gap. The melt's height is fixed by an assumed volume for each oxide, which the added thickness mostly repeats.", "note": "This is one small glass. Its step scatters from glass to glass by 0.6 to 1.2 V, depending on the layer, so only the mean of many is a prediction. A state's shares are as our DFT code divides it among the atoms, and another division would give other shares.", "caution": "Some of these results are doubtful; see the notes after them.", "zero_of_the_shifts": "The blank only adds HfO₂ to HfO₂, which should shift nothing, yet its vacuum step lies 0.26 ± 0.05 V from that of the stack with no layer, for an unknown cause. So the zero of these shifts is unsure by about that much, and those from the blank were mostly more negative than the measured ones.", "threshold_shift_of_all_cells_V": {"mean": -0.464, "standard_error": 0.074, "cells": 128, "mean_from_the_stack_with_no_layer": -0.199}, "r2SCAN": {"vacuum_step_hafnia_less_silica_eV": -0.606, "slab_gap_eV": 4.228, "highest_filled_state_shares": {"O": 0.95, "Si": 0.0, "Hf": 0.04, "Tb": 0.0, "Pr": 0.0}, "lowest_empty_state_shares": {"O": 0.44, "Si": 0.0, "Hf": 0.48, "Tb": 0.01, "Pr": 0.06}, "threshold_shift_V": -0.66, "largest_force_left_eV_per_angstrom": 0.117, "dopants": {"Pr": {"effective_coordination_number": 6.13, "oxygen_bond_angstrom": 2.468, "share_of_its_oxygens_on_Si": 0.29, "share_of_its_oxygens_on_Hf": 0.86}, "Tb": {"effective_coordination_number": 5.03, "oxygen_bond_angstrom": 2.259, "share_of_its_oxygens_on_Si": 0.43, "share_of_its_oxygens_on_Hf": 0.61}}, "Si_O_Si_bridges": 42, "oxygens_on_one_Si": 12, "O_O_bonds": 0}, "structure_from_the_learned_potentials": {"cell_angstrom": [10.5, 10.5, 29.0], "elements": "O O Si O O O O O O Si Si O Si Si Si O O O Si O O O Si O O O Si Si O O Si O O O Si O Si O O Si O O O O O Si O Si O Si Si O O Si Si Si O O O O O Si O O O O Si Si O O O O Hf O O Hf Hf O O Hf O O O Hf O O O O O O O O O Hf O O O Hf Hf O O Hf O Hf O O Hf O Hf O Hf O O O Hf O Hf Hf O O O O O Hf Hf O Hf Hf Hf Hf O O O O O O Hf O O O O Hf O O O O Tb O O O O O O Tb Pr Tb O Pr O Tb Tb Tb O O", "tags": "01111011100000101111101111100001011011100010001001100011011011101101010121122121111122211211222211222111122221212111122222112112111111221122222211111111111111111111", "positions_angstrom": [[4.499, 5.243, 7.955], [1.945, 2.699, 9.694], [7.594, 2.799, 12.881], [10.217, 8.831, 14.404], [7.922, 9.854, 15.344], [5.368, 9.921, 7.784], [5.876, 5.421, 10.269], [8.826, 0.304, 10.626], [10.202, 6.347, 10.314], [0.792, 3.009, 8.605], [7.914, 2.068, 6.331], [8.447, 5.785, 8.464], [2.76, 0.124, 5.59], [0.438, 2.083, 5.82], [8.644, 6.549, 9.938], [2.792, 8.955, 5.177], [1.13, 6.621, 12.524], [8.414, 8.209, 10.009], [0.595, 7.346, 11.22], [7.412, 4.025, 13.895], [8.169, 9.168, 12.68], [0.823, 3.657, 5.436], [3.217, 8.26, 10.4], [6.123, 1.203, 9.771], [5.18, 8.783, 13.979], [8.544, 2.861, 11.56], [9.473, 2.12, 14.764], [3.788, 9.513, 7.978], [1.086, 4.467, 7.886], [6.609, 2.054, 5.326], [2.963, 7.455, 6.008], [4.035, 7.027, 9.833], [4.731, 3.863, 5.7], [5.49, 10.425, 11.946], [4.448, 5.511, 9.544], [4.02, 1.155, 5.172], [2.913, 3.12, 10.914], [1.694, 7.887, 10.191], [3.548, 8.624, 11.956], [8.201, 5.135, 7.007], [9.337, 1.757, 5.578], [6.716, 5.608, 6.438], [0.293, 1.359, 11.888], [8.079, 3.522, 7.035], [2.84, 0.066, 7.21], [6.01, 0.874, 8.2], [3.945, 1.877, 11.048], [5.057, 2.26, 5.858], [9.622, 5.495, 6.237], [9.588, 1.782, 10.894], [5.446, 1.349, 11.224], [3.342, 8.028, 7.485], [1.396, 0.926, 5.13], [5.08, 5.308, 6.425], [8.589, 8.822, 14.234], [6.298, 6.266, 11.618], [7.493, 1.018, 7.521], [0.19, 1.083, 15.004], [2.471, 3.368, 12.47], [1.676, 6.366, 6.025], [3.494, 4.518, 10.357], [5.13, 8.931, 12.372], [9.979, 2.618, 9.526], [4.261, 6.503, 5.627], [3.543, 9.601, 9.567], [7.906, 6.075, 11.331], [0.707, 5.04, 6.374], [8.857, 9.279, 11.183], [0.707, 1.94, 7.402], [10.051, 3.568, 14.325], [5.08, 1.998, 7.471], [5.524, 5.855, 12.953], [9.066, 4.714, 22.331], [2.492, 2.822, 16.045], [5.572, 10.147, 20.059], [3.814, 2.127, 23.436], [7.314, 2.128, 23.438], [8.722, 2.32, 19.862], [5.563, 6.076, 23.811], [5.335, 6.318, 18.476], [2.112, 9.534, 20.062], [7.758, 10.176, 17.891], [9.14, 4.805, 20.092], [4.054, 9.914, 15.441], [0.31, 8.85, 22.055], [9.067, 3.271, 23.86], [3.814, 8.849, 22.052], [9.024, 7.126, 17.18], [8.598, 2.334, 16.132], [3.818, 6.128, 21.852], [4.113, 7.807, 18.969], [2.917, 0.573, 14.182], [7.308, 8.848, 22.053], [9.059, 9.962, 22.338], [7.312, 6.129, 21.852], [9.06, 0.828, 23.81], [5.599, 9.599, 16.768], [0.148, 9.789, 19.374], [5.562, 9.966, 22.341], [7.318, 3.599, 22.044], [2.063, 3.269, 23.854], [0.152, 3.124, 19.722], [5.575, 4.957, 20.091], [2.063, 4.718, 16.804], [0.622, 3.676, 17.873], [0.314, 6.13, 21.851], [5.567, 4.716, 22.329], [5.563, 0.831, 23.817], [0.311, 7.373, 23.441], [6.971, 7.582, 18.823], [3.812, 7.374, 23.441], [1.837, 6.528, 17.723], [9.058, 8.517, 23.865], [7.43, 5.055, 18.057], [7.022, 0.989, 16.41], [2.032, 4.199, 20.232], [7.247, 3.661, 19.501], [0.312, 2.126, 23.435], [2.062, 6.074, 23.807], [3.816, 3.598, 22.042], [2.062, 0.827, 23.808], [0.31, 0.879, 21.851], [2.896, 8.223, 15.301], [7.272, 0.682, 19.641], [7.309, 7.373, 23.442], [8.892, 10.058, 20.253], [7.24, 8.371, 16.786], [2.062, 9.961, 22.336], [8.701, 6.621, 19.063], [3.971, 3.305, 19.73], [3.052, 10.306, 17.167], [5.787, 6.781, 16.534], [3.416, 1.585, 19.02], [5.306, 1.343, 15.372], [3.82, 0.879, 21.854], [2.062, 8.516, 23.864], [3.829, 10.062, 19.031], [10.323, 7.719, 19.514], [7.31, 0.879, 21.854], [0.314, 3.599, 22.041], [5.559, 8.52, 23.87], [2.066, 4.713, 22.329], [9.063, 6.076, 23.809], [5.565, 3.273, 23.856], [3.876, 4.685, 18.116], [3.134, 5.005, 14.916], [0.826, 7.843, 16.215], [0.39, 9.654, 17.453], [8.318, 1.563, 13.727], [10.397, 8.815, 11.605], [5.754, 2.475, 20.236], [0.568, 5.641, 15.604], [0.585, 1.298, 19.1], [1.334, 1.272, 17.014], [2.075, 6.932, 19.875], [1.229, 4.826, 13.622], [6.807, 2.091, 18.083], [8.524, 5.073, 15.634], [6.103, 2.374, 12.313], [0.985, 10.414, 13.285], [4.531, 6.688, 14.684], [3.808, 2.616, 14.353], [7.917, 7.456, 14.853], [6.021, 7.895, 11.514]]}, "structure_after_r2SCAN": {"cell_angstrom": [10.5, 10.5, 29.0], "elements": "O O Si O O O O O O Si Si O Si Si Si O O O Si O O O Si O O O Si Si O O Si O O O Si O Si O O Si O O O O O Si O Si O Si Si O O Si Si Si O O O O O Si O O O O Si Si O O O O Hf O O Hf Hf O O Hf O O O Hf O O O O O O O O O Hf O O O Hf Hf O O Hf O Hf O O Hf O Hf O Hf O O O Hf O Hf Hf O O O O O Hf Hf O Hf Hf Hf Hf O O O O O O Hf O O O O Hf O O O O Tb O O O O O O Tb Pr Tb O Pr O Tb Tb Tb O O", "tags": "01111011100000101111101111100001011011100010001001100011011011101101010121122121111122211211222211222111122221212111122222112112111111221122222211111111111111111111", "positions_angstrom": [[4.499, 5.243, 7.955], [1.968, 2.668, 9.639], [7.503, 2.686, 12.86], [10.333, 8.807, 14.143], [7.95, 9.672, 15.063], [5.368, 9.921, 7.784], [6.026, 5.313, 10.16], [8.872, 0.276, 10.387], [10.282, 6.311, 10.212], [0.792, 3.009, 8.605], [7.914, 2.068, 6.331], [8.447, 5.785, 8.464], [2.76, 0.124, 5.59], [0.438, 2.083, 5.82], [8.719, 6.526, 9.888], [2.792, 8.955, 5.177], [1.172, 6.666, 12.44], [8.476, 8.165, 9.858], [0.683, 7.32, 11.086], [7.27, 3.868, 13.898], [8.286, 9.144, 12.45], [0.823, 3.657, 5.436], [3.331, 8.168, 10.357], [6.198, 1.213, 9.751], [5.392, 8.659, 13.868], [8.401, 2.7, 11.507], [9.63, 2.108, 14.487], [3.788, 9.513, 7.978], [1.086, 4.467, 7.886], [6.609, 2.054, 5.326], [2.963, 7.455, 6.008], [4.208, 6.97, 9.819], [4.731, 3.863, 5.7], [5.578, 10.302, 11.817], [4.558, 5.441, 9.534], [4.02, 1.155, 5.172], [2.988, 3.021, 10.823], [1.842, 7.728, 10.071], [3.672, 8.504, 11.913], [8.201, 5.135, 7.007], [9.337, 1.757, 5.578], [6.716, 5.608, 6.438], [0.245, 1.331, 11.784], [8.079, 3.522, 7.035], [2.84, 0.066, 7.21], [6.01, 0.874, 8.2], [3.946, 1.716, 10.891], [5.057, 2.26, 5.858], [9.622, 5.495, 6.237], [9.543, 1.751, 10.802], [5.446, 1.24, 11.163], [3.342, 8.028, 7.485], [1.396, 0.926, 5.13], [5.08, 5.308, 6.425], [8.716, 8.697, 13.971], [6.412, 6.174, 11.511], [7.493, 1.018, 7.521], [0.346, 1.073, 14.645], [2.561, 3.227, 12.368], [1.676, 6.366, 6.025], [3.62, 4.423, 10.333], [5.271, 8.81, 12.274], [9.966, 2.696, 9.519], [4.261, 6.503, 5.627], [3.576, 9.559, 9.572], [8.028, 6.024, 11.288], [0.707, 5.04, 6.374], [8.958, 9.269, 10.967], [0.707, 1.94, 7.402], [10.023, 3.536, 13.871], [5.08, 1.998, 7.471], [5.562, 5.726, 12.774], [9.304, 4.507, 21.934], [2.753, 2.679, 15.844], [5.81, 9.941, 19.704], [4.052, 1.92, 23.04], [7.552, 1.921, 23.042], [8.962, 2.136, 19.509], [5.801, 5.869, 23.415], [5.547, 6.075, 18.166], [2.367, 9.278, 19.637], [7.806, 10.089, 17.475], [9.37, 4.642, 19.713], [4.17, 9.818, 15.215], [0.548, 8.643, 21.658], [9.305, 3.065, 23.464], [4.052, 8.642, 21.655], [9.125, 7.071, 16.874], [8.963, 2.328, 15.959], [4.056, 5.921, 21.456], [4.337, 7.541, 18.681], [3.094, 0.5, 13.93], [7.546, 8.641, 21.657], [9.297, 9.755, 21.941], [7.55, 5.923, 21.456], [9.298, 0.621, 23.414], [5.461, 9.268, 16.777], [0.394, 9.626, 19.034], [5.8, 9.759, 21.944], [7.557, 3.392, 21.648], [2.301, 3.062, 23.458], [0.376, 2.942, 19.391], [5.826, 4.726, 19.736], [2.239, 4.562, 16.552], [0.802, 3.483, 17.54], [0.552, 5.923, 21.455], [5.805, 4.509, 21.933], [5.801, 0.624, 23.42], [0.549, 7.166, 23.044], [7.138, 7.438, 18.533], [4.051, 7.167, 23.044], [2.098, 6.404, 17.373], [9.296, 8.311, 23.469], [7.655, 4.94, 17.722], [7.34, 0.996, 16.014], [2.274, 4.002, 19.838], [7.506, 3.488, 19.137], [0.55, 1.919, 23.038], [2.3, 5.867, 23.411], [4.054, 3.391, 21.646], [2.3, 0.62, 23.411], [0.548, 0.672, 21.455], [2.977, 8.134, 14.947], [7.458, 0.536, 19.282], [7.547, 7.166, 23.045], [9.096, 9.868, 19.84], [7.321, 8.245, 16.533], [2.3, 9.754, 21.939], [8.877, 6.503, 18.768], [4.223, 3.03, 19.35], [3.035, 10.134, 16.821], [5.988, 6.578, 16.229], [3.777, 1.322, 18.624], [5.505, 1.118, 15.171], [4.058, 0.672, 21.457], [2.3, 8.31, 23.467], [4.171, 9.736, 18.513], [10.546, 7.536, 19.131], [7.548, 0.672, 21.458], [0.552, 3.392, 21.644], [5.797, 8.314, 23.473], [2.304, 4.506, 21.933], [9.301, 5.869, 23.413], [5.803, 3.067, 23.459], [4.11, 4.488, 17.772], [3.196, 4.88, 14.669], [0.955, 7.719, 15.937], [0.433, 9.547, 17.112], [8.258, 1.474, 13.742], [10.52, 8.83, 11.33], [6.036, 2.253, 19.873], [0.627, 5.46, 15.394], [0.864, 1.129, 18.815], [1.436, 1.17, 16.687], [2.288, 6.787, 19.571], [1.3, 4.764, 13.39], [7.052, 2.026, 17.705], [8.644, 5.044, 15.422], [5.996, 2.257, 12.319], [1.16, 10.325, 13.025], [4.588, 6.576, 14.508], [4.033, 2.534, 14.143], [8.112, 7.282, 14.503], [6.155, 7.798, 11.397]]}, "notes_on_the_results": {"known_limit": "Where our DFT code holds a lanthanide's 4f shell in the core, it uses pslibrary's PAW files with an added f projector. That projector was set by agreement with VASP, so a repeat in VASP isn't wholly independent. "}, "run_times": ["melt and quench of 2 cells with the learned potential PET-MAD, 64 runs (164 atoms): 2,642 to 5,636 s each on 4 vCPUs (AMD EPYC, Intel Xeon).", "r²SCAN relaxation in our DFT code, 128 runs (164 atoms): 145 to 1,518 s each on 16 vCPUs (AMD EPYC, Intel Xeon).", "HSE06 single point in our DFT code, 4 runs (164 atoms): 459 to 726 s each on 16 vCPUs (AMD EPYC)."]}